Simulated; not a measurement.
{"formula": "MgHfN2", "space_group": "Pnma", "property": "electronic permittivity and Born charges", "method": {"name": "HSE06 perturbation theory, with the ions held, on the structure from r²SCAN", "program": "dft", "known_error": "In our tests of HSE06 on 19 crystals without moments, the electronic permittivity was typically 2% from the measured one, and at worst 35% too low."}, "notes": ["The indices and the reflectance, at normal incidence, hold well below the gap and above the vibrations, and the polarisability is by Clausius and Mossotti's relation. A single permittivity is a mean over directions, and the single index and the reflectance follow from the mean electronic permittivity. The principal indices are listed lowest first, and the birefringence is their spread.", "Tensors have x along a and y in the plane of a and b, and a Born tensor is that of the atom at its site's listed position, with a row for each direction of the field. An element's sites are numbered in the structure's order.", "The structure's stability wasn't tested in HSE06.", "The values leave out spin–orbit coupling.", "The remaining notes are on the crystal's structure and ground state.", "The gap in r²SCAN is typically 20 to 30% too narrow, by our tests."], "caution": "Some of these results are doubtful; see the notes after them.", "values": {"electronic_permittivity": 5.49, "refractive_index": 2.34, "principal_refractive_indices": [2.266, 2.295, 2.461], "birefringence": 0.194, "reflectance_below_the_gap": 0.161, "electronic_polarisability_Å3_per_formula_unit": 7.43, "electronic_permittivity_tensor": [[5.27, 0, 0], [0, 6.06, 0], [0, 0, 5.14]], "born_charges_e": [{"site": "Mg", "mean": 1.91, "tensor": [[1.78, 0, 0.18], [0, 1.98, 0], [-0.09, 0, 1.99]]}, {"site": "Hf", "mean": 4.35, "tensor": [[3.98, 0, -0.41], [0, 5.5, 0], [0.37, 0, 3.57]]}, {"site": "N1", "mean": -3.03, "tensor": [[-3.72, 0, -0.71], [0, -2.64, 0], [-0.98, 0, -2.74]]}, {"site": "N2", "mean": -3.23, "tensor": [[-2.04, 0, 0.36], [0, -4.84, 0], [0.75, 0, -2.82]]}]}, "structure": {"cell": {"a": 6.368, "b": 4.419, "c": 7.386}, "sites": [["Mg", "4c", 0.0783, 0.25, 0.1187], ["Hf", "4c", 0.0878, 0.25, 0.6304], ["N", "4c", 0.4157, 0.25, 0.632], ["N", "4c", 0.4206, 0.25, 0.1152]], "relaxed_in": "r²SCAN", "starting_structure": "a calculated one from the Alexandria database"}, "ground_state": {"method": "r²SCAN", "program": "dft", "energy_above_hull_meV_per_atom": 49, "magnetic_order": "none"}, "notes_on_the_results": {"notes": ["Those differ slightly, which adds to the error of any difference between the runs, and can by itself fail a check.", "The field's k-mesh was a little too coarse. So HSE06's response is corrected by two thirds of the change that r²SCAN shows from that mesh to a converged one, since HSE06's electronic permittivity changed by about that share in our tests. Uncorrected, the mean electronic permittivity is 5.43.", "The remaining notes are on the crystal's structure and ground state.", "The crystal lies 49 meV per atom above another structure of this formula, one built by analogy with a form of MgZrN₂, in space group I4_1/amd."]}, "run_times": {"this_property": ["HSE06 single point (16 atoms, 24 k-points): 17 s on 16 vCPUs (Intel Xeon).", "HSE06 DFPT permittivity and Born charges with their ground state (16 atoms, 24 k-points): 12 min on 16 vCPUs (Intel Xeon).", "r²SCAN DFPT permittivity and Born charges with their ground state (16 atoms, 24 k-points): 31 s on 16 vCPUs (AMD EPYC).", "r²SCAN DFPT permittivity and Born charges with their ground state (16 atoms, 72 k-points, further k-points of its own for the field's response): 35 s on 16 vCPUs (AMD EPYC).", "Together these used 3.5 vCPU-hours."]}}